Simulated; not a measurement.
{"series": "A free film of ZrO2 with faces that come from the fluorite cube's {110}, 8 layers of cations thick, at its crystal's own lattice, with 1 × (HCl taken up) on each face of the cell", "what_changes": "the phase and its face", "about": "These values are gathered from the members' own records, and the series may have further members that aren't given here. A pair of members is compared in the methods that have both. The methods disagree on it if two put it in opposite orders, each by more than any stated margin, and it's otherwise too close to tell if one is within that margin. Signs are counted likewise. A percentage is null where the mean size is within the margin. Agreement between methods doesn't show that they're right.", "quantities": [{"quantity": "the mean surface energy of its two faces, against free HCl at 0 K, in J/m²", "methods_and_checks": ["Single points, in VASP unless another code is named, on r²SCAN+rVV10 structures that the learned potential PET-MAD searched, at 0 K with static nuclei. One-shot HSE06 is HSE06's energy and levels on r²SCAN+rVV10's orbitals, without self-consistency. It hasn't been checked against measurements. A search with twice the effort, from another seed, found a lower form, by over 0.02 J/m², in 3 of 34 films with an ending or moved ions that keep their phase. The largest gain was 0.09 J/m², or 8% of their mean surface energy. The records give the forms so found, but a film with no such start may have missed as much."], "members": [{"member": "monoclinic (P2₁/c), (-101)", "r²SCAN+rVV10": 0.637, "r²SCAN": 0.458, "PBEsol": 0.441, "LDA": 0.56, "one-shot HSE06": 0.365}, {"member": "monoclinic (P2₁/c), (011)", "r²SCAN+rVV10": 0.635, "r²SCAN": 0.478, "PBEsol": 0.459, "LDA": 0.54, "one-shot HSE06": 0.397}, {"member": "monoclinic (P2₁/c), (110)", "r²SCAN+rVV10": 0.708, "r²SCAN": 0.553, "PBEsol": 0.5, "LDA": 0.57, "one-shot HSE06": 0.471}, {"member": "polar orthorhombic (Pca2₁), (011)", "note": "A film that we count as having left this phase is 0.14 J/m² lower in r²SCAN+rVV10. Its faces have over 11 μC/cm² of uncancelled charge. Any faces with which it leaves its phase are passed over, so its faces needn't be those that it has at other thicknesses. The bare film that its change counts from is only metastable, 0.37 J/m² over one that has left the phase, in r²SCAN+rVV10."}, {"member": "polar orthorhombic (Pca2₁), (101)", "note": "A film that we count as having left this phase is 0.25 J/m² lower in r²SCAN+rVV10. Its faces have over 11 μC/cm² of uncancelled charge. Any faces with which it leaves its phase are passed over, so its faces needn't be those that it has at other thicknesses. The bare film that its change counts from is only metastable, 0.24 J/m² over one that has left the phase, in r²SCAN+rVV10."}, {"member": "polar orthorhombic (Pca2₁), (110)", "r²SCAN+rVV10": 0.704, "r²SCAN": 0.536, "PBEsol": 0.496, "LDA": 0.579, "one-shot HSE06": 0.451}, {"member": "tetragonal (P4₂/nmc), (100)", "r²SCAN+rVV10": 0.714, "r²SCAN": 0.54, "PBEsol": 0.497, "LDA": 0.6, "one-shot HSE06": 0.458}, {"member": "tetragonal (P4₂/nmc), (112)", "note": "A film that we count as having left this phase is 0.17 J/m² lower in r²SCAN+rVV10. Any faces with which it leaves its phase are passed over, so its faces needn't be those that it has at other thicknesses. The bare film that its change counts from is only metastable, 0.11 J/m² over one that has left the phase, in r²SCAN+rVV10.", "r²SCAN+rVV10": 0.787, "r²SCAN": 0.595, "PBEsol": 0.552, "LDA": 0.699, "one-shot HSE06": 0.481}], "agreement": {"margin": 0.02, "all methods": {"on_each_member's_sign": {"agree": 6, "disagree": 0}, "on_each_pair's_order": {"agree": 8, "disagree": 0, "too_close_to_tell": 7}}, "r²SCAN against r²SCAN+rVV10": {"on_each_member's_sign": {"agree": 6, "disagree": 0}, "on_each_pair's_order": {"agree": 11, "disagree": 0, "too_close_to_tell": 4}, "mean_difference": -0.171, "mean_absolute_difference_as_percent_of_the_mean_size": 24.5, "mean_absolute_difference_in_changes_between_members_as_percent_of_their_mean_size": 25.8}, "PBEsol against r²SCAN+rVV10": {"on_each_member's_sign": {"agree": 6, "disagree": 0}, "on_each_pair's_order": {"agree": 11, "disagree": 0, "too_close_to_tell": 4}, "mean_difference": -0.207, "mean_absolute_difference_as_percent_of_the_mean_size": 29.6, "mean_absolute_difference_in_changes_between_members_as_percent_of_their_mean_size": 36.0}, "LDA against r²SCAN+rVV10": {"on_each_member's_sign": {"agree": 6, "disagree": 0}, "on_each_pair's_order": {"agree": 9, "disagree": 0, "too_close_to_tell": 6}, "mean_difference": -0.106, "mean_absolute_difference_as_percent_of_the_mean_size": 15.2, "mean_absolute_difference_in_changes_between_members_as_percent_of_their_mean_size": 43.7}, "one-shot HSE06 against r²SCAN+rVV10": {"on_each_member's_sign": {"agree": 6, "disagree": 0}, "on_each_pair's_order": {"agree": 10, "disagree": 0, "too_close_to_tell": 5}, "mean_difference": -0.26, "mean_absolute_difference_as_percent_of_the_mean_size": 37.3, "mean_absolute_difference_in_changes_between_members_as_percent_of_their_mean_size": 45.2}}}, {"quantity": "the film's energy over the compound's usual crystal, against free HCl at 0 K, in meV per cation", "methods_and_checks": ["Single points, in VASP unless another code is named, on r²SCAN+rVV10 structures that the learned potential PET-MAD searched, at 0 K with static nuclei. One-shot HSE06 is HSE06's energy and levels on r²SCAN+rVV10's orbitals, without self-consistency. It hasn't been checked against measurements. A search with twice the effort, from another seed, found a lower form, by over 0.02 J/m², in 3 of 34 films with an ending or moved ions that keep their phase. The largest gain was 0.09 J/m², or 8% of their mean surface energy. The records give the forms so found, but a film with no such start may have missed as much."], "members": [{"member": "monoclinic (P2₁/c), (-101)", "r²SCAN+rVV10": 175.8, "r²SCAN": 126.5, "PBEsol": 121.6, "LDA": 154.6, "one-shot HSE06": 100.8}, {"member": "monoclinic (P2₁/c), (011)", "r²SCAN+rVV10": 187.9, "r²SCAN": 141.5, "PBEsol": 135.8, "LDA": 159.9, "one-shot HSE06": 117.4}, {"member": "monoclinic (P2₁/c), (110)", "r²SCAN+rVV10": 212.8, "r²SCAN": 166.3, "PBEsol": 150.3, "LDA": 171.4, "one-shot HSE06": 141.7}, {"member": "polar orthorhombic (Pca2₁), (011)", "note": "A film that we count as having left this phase is 0.14 J/m² lower in r²SCAN+rVV10. Its faces have over 11 μC/cm² of uncancelled charge. Any faces with which it leaves its phase are passed over, so its faces needn't be those that it has at other thicknesses. The bare film that its change counts from is only metastable, 0.37 J/m² over one that has left the phase, in r²SCAN+rVV10.", "r²SCAN+rVV10": 305.0, "r²SCAN": 267.3, "PBEsol": 253.9, "LDA": 271.3, "one-shot HSE06": 253.3}, {"member": "polar orthorhombic (Pca2₁), (101)", "note": "A film that we count as having left this phase is 0.25 J/m² lower in r²SCAN+rVV10. Its faces have over 11 μC/cm² of uncancelled charge. Any faces with which it leaves its phase are passed over, so its faces needn't be those that it has at other thicknesses. The bare film that its change counts from is only metastable, 0.24 J/m² over one that has left the phase, in r²SCAN+rVV10.", "r²SCAN+rVV10": 331.5, "r²SCAN": 293.3, "PBEsol": 278.2, "LDA": 297.2, "one-shot HSE06": 275.0}, {"member": "polar orthorhombic (Pca2₁), (110)", "r²SCAN+rVV10": 238.8, "r²SCAN": 205.4, "PBEsol": 196.2, "LDA": 208.0, "one-shot HSE06": 193.2}, {"member": "tetragonal (P4₂/nmc), (100)", "r²SCAN+rVV10": 269.4, "r²SCAN": 237.5, "PBEsol": 223.7, "LDA": 229.9, "one-shot HSE06": 230.2}, {"member": "tetragonal (P4₂/nmc), (112)", "note": "A film that we count as having left this phase is 0.17 J/m² lower in r²SCAN+rVV10. Any faces with which it leaves its phase are passed over, so its faces needn't be those that it has at other thicknesses. The bare film that its change counts from is only metastable, 0.11 J/m² over one that has left the phase, in r²SCAN+rVV10.", "r²SCAN+rVV10": 288.0, "r²SCAN": 251.5, "PBEsol": 237.9, "LDA": 256.5, "one-shot HSE06": 235.5}], "agreement": {"margin": 3.0, "all methods": {"on_each_member's_sign": {"agree": 8, "disagree": 0}, "on_each_pair's_order": {"agree": 28, "disagree": 0}}, "r²SCAN against r²SCAN+rVV10": {"on_each_member's_sign": {"agree": 8, "disagree": 0}, "on_each_pair's_order": {"agree": 28, "disagree": 0}, "mean_difference": -40.0, "mean_absolute_difference_as_percent_of_the_mean_size": 15.9, "mean_absolute_difference_in_changes_between_members_as_percent_of_their_mean_size": 11.3}, "PBEsol against r²SCAN+rVV10": {"on_each_member's_sign": {"agree": 8, "disagree": 0}, "on_each_pair's_order": {"agree": 28, "disagree": 0}, "mean_difference": -51.5, "mean_absolute_difference_as_percent_of_the_mean_size": 20.5, "mean_absolute_difference_in_changes_between_members_as_percent_of_their_mean_size": 10.0}, "LDA against r²SCAN+rVV10": {"on_each_member's_sign": {"agree": 8, "disagree": 0}, "on_each_pair's_order": {"agree": 28, "disagree": 0}, "mean_difference": -32.5, "mean_absolute_difference_as_percent_of_the_mean_size": 13.0, "mean_absolute_difference_in_changes_between_members_as_percent_of_their_mean_size": 11.0}, "one-shot HSE06 against r²SCAN+rVV10": {"on_each_member's_sign": {"agree": 8, "disagree": 0}, "on_each_pair's_order": {"agree": 28, "disagree": 0}, "mean_difference": -57.8, "mean_absolute_difference_as_percent_of_the_mean_size": 23.0, "mean_absolute_difference_in_changes_between_members_as_percent_of_their_mean_size": 22.7}}}, {"quantity": "the film's gap, in eV", "methods_and_checks": ["Single points, in VASP unless another code is named, on r²SCAN+rVV10 structures that the learned potential PET-MAD searched, at 0 K with static nuclei. One-shot HSE06 is HSE06's energy and levels on r²SCAN+rVV10's orbitals, without self-consistency. The crystals' ionisation energies in HSE06, one-shot or self-consistent, against 9 from photoemission on oxides and GaN: 7% off on average (our mark is 10%), and 3 are too large in size; the changes between them are 71% off (mark 50%), and 24 of 27 go the right way. This missed our marks. A search with twice the effort, from another seed, found a lower form, by over 0.02 J/m², in 3 of 34 films with an ending or moved ions that keep their phase. The largest gain was 0.09 J/m², or 8% of their mean surface energy. The records give the forms so found, but a film with no such start may have missed as much. With hydrogen on the faces, the levels depend on which of several nearly tied arrangements is lowest. In 33 of our first 94 watered films with several forms, those within 0.1 eV of each other differed by over 0.5 eV in the vacuum's step, and by up to 1.9 eV, or 30% of an ionisation energy. One-shot gaps are wider than self-consistent ones by 10% in TiO2, 32% in CeO2, and within 5% of them in our other compounds that had both."], "members": [{"member": "monoclinic (P2₁/c), (-101)", "r²SCAN+rVV10": 4.14, "one-shot HSE06": 5.28}, {"member": "monoclinic (P2₁/c), (011)", "r²SCAN+rVV10": 4.28, "one-shot HSE06": 5.46}, {"member": "monoclinic (P2₁/c), (110)", "r²SCAN+rVV10": 4.14, "one-shot HSE06": 5.3}, {"member": "polar orthorhombic (Pca2₁), (011)", "note": "A film that we count as having left this phase is 0.14 J/m² lower in r²SCAN+rVV10. Its faces have over 11 μC/cm² of uncancelled charge. Any faces with which it leaves its phase are passed over, so its faces needn't be those that it has at other thicknesses. The bare film that its change counts from is only metastable, 0.37 J/m² over one that has left the phase, in r²SCAN+rVV10.", "r²SCAN+rVV10": 2.83, "one-shot HSE06": 3.97}, {"member": "polar orthorhombic (Pca2₁), (101)", "note": "A film that we count as having left this phase is 0.25 J/m² lower in r²SCAN+rVV10. Its faces have over 11 μC/cm² of uncancelled charge. Any faces with which it leaves its phase are passed over, so its faces needn't be those that it has at other thicknesses. The bare film that its change counts from is only metastable, 0.24 J/m² over one that has left the phase, in r²SCAN+rVV10.", "r²SCAN+rVV10": 2.99, "one-shot HSE06": 4.2}, {"member": "polar orthorhombic (Pca2₁), (110)", "r²SCAN+rVV10": 4.37, "one-shot HSE06": 5.59}, {"member": "tetragonal (P4₂/nmc), (100)", "r²SCAN+rVV10": 4.45, "one-shot HSE06": 5.62}, {"member": "tetragonal (P4₂/nmc), (112)", "note": "A film that we count as having left this phase is 0.17 J/m² lower in r²SCAN+rVV10. Any faces with which it leaves its phase are passed over, so its faces needn't be those that it has at other thicknesses. The bare film that its change counts from is only metastable, 0.11 J/m² over one that has left the phase, in r²SCAN+rVV10.", "r²SCAN+rVV10": 4.32, "one-shot HSE06": 5.54}], "agreement": {"margin": 0.05, "one-shot HSE06 against r²SCAN+rVV10": {"on_each_member's_sign": {"agree": 8, "disagree": 0}, "on_each_pair's_order": {"agree": 24, "disagree": 0, "too_close_to_tell": 4}, "mean_difference": 1.18, "mean_absolute_difference_as_percent_of_the_mean_size": 29.9, "mean_absolute_difference_in_changes_between_members_as_percent_of_their_mean_size": 5.9}}}, {"quantity": "the crystal's ionisation energy through the film's faces, as their mean, in eV", "methods_and_checks": ["Single points, in VASP unless another code is named, on r²SCAN+rVV10 structures that the learned potential PET-MAD searched, at 0 K with static nuclei. One-shot HSE06 is HSE06's energy and levels on r²SCAN+rVV10's orbitals, without self-consistency. The crystals' ionisation energies in HSE06, one-shot or self-consistent, against 9 from photoemission on oxides and GaN: 7% off on average (our mark is 10%), and 3 are too large in size; the changes between them are 71% off (mark 50%), and 24 of 27 go the right way. This missed our marks. A search with twice the effort, from another seed, found a lower form, by over 0.02 J/m², in 3 of 34 films with an ending or moved ions that keep their phase. The largest gain was 0.09 J/m², or 8% of their mean surface energy. The records give the forms so found, but a film with no such start may have missed as much. With hydrogen on the faces, the levels depend on which of several nearly tied arrangements is lowest. In 33 of our first 94 watered films with several forms, those within 0.1 eV of each other differed by over 0.5 eV in the vacuum's step, and by up to 1.9 eV, or 30% of an ionisation energy. One-shot gaps are wider than self-consistent ones by 10% in TiO2, 32% in CeO2, and within 5% of them in our other compounds that had both."], "members": [{"member": "monoclinic (P2₁/c), (-101)", "r²SCAN+rVV10": 8.15, "one-shot HSE06": 8.88}, {"member": "monoclinic (P2₁/c), (011)", "r²SCAN+rVV10": 8.0, "one-shot HSE06": 8.73}, {"member": "monoclinic (P2₁/c), (110)", "r²SCAN+rVV10": 8.14, "one-shot HSE06": 8.87}, {"member": "polar orthorhombic (Pca2₁), (011)", "note": "A film that we count as having left this phase is 0.14 J/m² lower in r²SCAN+rVV10. Its faces have over 11 μC/cm² of uncancelled charge. Any faces with which it leaves its phase are passed over, so its faces needn't be those that it has at other thicknesses. The bare film that its change counts from is only metastable, 0.37 J/m² over one that has left the phase, in r²SCAN+rVV10."}, {"member": "polar orthorhombic (Pca2₁), (101)", "note": "A film that we count as having left this phase is 0.25 J/m² lower in r²SCAN+rVV10. Its faces have over 11 μC/cm² of uncancelled charge. Any faces with which it leaves its phase are passed over, so its faces needn't be those that it has at other thicknesses. The bare film that its change counts from is only metastable, 0.24 J/m² over one that has left the phase, in r²SCAN+rVV10."}, {"member": "polar orthorhombic (Pca2₁), (110)", "r²SCAN+rVV10": 8.04, "one-shot HSE06": 8.79}, {"member": "tetragonal (P4₂/nmc), (100)", "r²SCAN+rVV10": 8.19, "one-shot HSE06": 8.91}, {"member": "tetragonal (P4₂/nmc), (112)", "note": "A film that we count as having left this phase is 0.17 J/m² lower in r²SCAN+rVV10. Any faces with which it leaves its phase are passed over, so its faces needn't be those that it has at other thicknesses. The bare film that its change counts from is only metastable, 0.11 J/m² over one that has left the phase, in r²SCAN+rVV10.", "r²SCAN+rVV10": 8.74, "one-shot HSE06": 9.46}], "agreement": {"margin": 0.05, "one-shot HSE06 against r²SCAN+rVV10": {"on_each_member's_sign": {"agree": 6, "disagree": 0}, "on_each_pair's_order": {"agree": 11, "disagree": 0, "too_close_to_tell": 4}, "mean_difference": 0.73, "mean_absolute_difference_as_percent_of_the_mean_size": 8.9, "mean_absolute_difference_in_changes_between_members_as_percent_of_their_mean_size": 4.3}}}, {"quantity": "the energy of the change from the bare film, against free HCl at 0 K, in eV for each (HCl taken up)", "methods_and_checks": ["Single points, in VASP unless another code is named, on r²SCAN+rVV10 structures that the learned potential PET-MAD searched, at 0 K with static nuclei. One-shot HSE06 is HSE06's energy and levels on r²SCAN+rVV10's orbitals, without self-consistency. It hasn't been checked against measurements. A search with twice the effort, from another seed, found a lower form, by over 0.02 J/m², in 3 of 34 films with an ending or moved ions that keep their phase. The largest gain was 0.09 J/m², or 8% of their mean surface energy. The records give the forms so found, but a film with no such start may have missed as much."], "members": [{"member": "monoclinic (P2₁/c), (-101)", "r²SCAN+rVV10": -2.246, "r²SCAN": -2.224, "PBEsol": -1.99, "LDA": -2.113, "one-shot HSE06": -2.213}, {"member": "monoclinic (P2₁/c), (011)", "r²SCAN+rVV10": -2.762, "r²SCAN": -2.63, "PBEsol": -2.442, "LDA": -2.72, "one-shot HSE06": -2.579}, {"member": "monoclinic (P2₁/c), (110)", "r²SCAN+rVV10": -2.414, "r²SCAN": -2.258, "PBEsol": -2.1, "LDA": -2.389, "one-shot HSE06": -2.168}, {"member": "polar orthorhombic (Pca2₁), (011)", "note": "A film that we count as having left this phase is 0.14 J/m² lower in r²SCAN+rVV10. Its faces have over 11 μC/cm² of uncancelled charge. Any faces with which it leaves its phase are passed over, so its faces needn't be those that it has at other thicknesses. The bare film that its change counts from is only metastable, 0.37 J/m² over one that has left the phase, in r²SCAN+rVV10.", "r²SCAN+rVV10": -2.412, "r²SCAN": -2.253, "PBEsol": -2.102, "LDA": -2.405, "one-shot HSE06": -2.174}, {"member": "polar orthorhombic (Pca2₁), (101)", "note": "A film that we count as having left this phase is 0.25 J/m² lower in r²SCAN+rVV10. Its faces have over 11 μC/cm² of uncancelled charge. Any faces with which it leaves its phase are passed over, so its faces needn't be those that it has at other thicknesses. The bare film that its change counts from is only metastable, 0.24 J/m² over one that has left the phase, in r²SCAN+rVV10.", "r²SCAN+rVV10": -2.587, "r²SCAN": -2.454, "PBEsol": -2.321, "LDA": -2.625, "one-shot HSE06": -2.419}, {"member": "polar orthorhombic (Pca2₁), (110)", "r²SCAN+rVV10": -2.741, "r²SCAN": -2.593, "PBEsol": -2.39, "LDA": -2.653, "one-shot HSE06": -2.506}, {"member": "tetragonal (P4₂/nmc), (112)", "note": "A film that we count as having left this phase is 0.17 J/m² lower in r²SCAN+rVV10. Any faces with which it leaves its phase are passed over, so its faces needn't be those that it has at other thicknesses. The bare film that its change counts from is only metastable, 0.11 J/m² over one that has left the phase, in r²SCAN+rVV10.", "r²SCAN+rVV10": -2.589, "r²SCAN": -2.449, "PBEsol": -2.338, "LDA": -2.625, "one-shot HSE06": -2.428}], "agreement": {"margin": 0.03, "all methods": {"on_each_member's_sign": {"agree": 7, "disagree": 0}, "on_each_pair's_order": {"agree": 14, "disagree": 2, "too_close_to_tell": 5}}, "r²SCAN against r²SCAN+rVV10": {"on_each_member's_sign": {"agree": 7, "disagree": 0}, "on_each_pair's_order": {"agree": 17, "disagree": 0, "too_close_to_tell": 4}, "mean_difference": 0.127, "mean_absolute_difference_as_percent_of_the_mean_size": 5.0, "mean_absolute_difference_in_changes_between_members_as_percent_of_their_mean_size": 19.9}, "PBEsol against r²SCAN+rVV10": {"on_each_member's_sign": {"agree": 7, "disagree": 0}, "on_each_pair's_order": {"agree": 18, "disagree": 0, "too_close_to_tell": 3}, "mean_difference": 0.295, "mean_absolute_difference_as_percent_of_the_mean_size": 11.7, "mean_absolute_difference_in_changes_between_members_as_percent_of_their_mean_size": 20.0}, "LDA against r²SCAN+rVV10": {"on_each_member's_sign": {"agree": 7, "disagree": 0}, "on_each_pair's_order": {"agree": 16, "disagree": 0, "too_close_to_tell": 5}, "mean_difference": 0.0316, "mean_absolute_difference_as_percent_of_the_mean_size": 2.1, "mean_absolute_difference_in_changes_between_members_as_percent_of_their_mean_size": 33.4}, "one-shot HSE06 against r²SCAN+rVV10": {"on_each_member's_sign": {"agree": 7, "disagree": 0}, "on_each_pair's_order": {"agree": 16, "disagree": 2, "too_close_to_tell": 3}, "mean_difference": 0.181, "mean_absolute_difference_as_percent_of_the_mean_size": 7.1, "mean_absolute_difference_in_changes_between_members_as_percent_of_their_mean_size": 36.1}}}, {"quantity": "the mean surface stress, in N/m", "methods_and_checks": ["Single points, in VASP unless another code is named, on r²SCAN+rVV10 structures that the learned potential PET-MAD searched, at 0 K with static nuclei. One-shot HSE06 is HSE06's energy and levels on r²SCAN+rVV10's orbitals, without self-consistency. It hasn't been checked against measurements. A search with twice the effort, from another seed, found a lower form, by over 0.02 J/m², in 3 of 34 films with an ending or moved ions that keep their phase. The largest gain was 0.09 J/m², or 8% of their mean surface energy. The records give the forms so found, but a film with no such start may have missed as much."], "members": [{"member": "monoclinic (P2₁/c), (-101)", "r²SCAN+rVV10": 1.51}, {"member": "monoclinic (P2₁/c), (011)", "r²SCAN+rVV10": -0.02}, {"member": "monoclinic (P2₁/c), (110)", "r²SCAN+rVV10": -0.49}, {"member": "polar orthorhombic (Pca2₁), (011)", "note": "A film that we count as having left this phase is 0.14 J/m² lower in r²SCAN+rVV10. Its faces have over 11 μC/cm² of uncancelled charge. Any faces with which it leaves its phase are passed over, so its faces needn't be those that it has at other thicknesses. The bare film that its change counts from is only metastable, 0.37 J/m² over one that has left the phase, in r²SCAN+rVV10."}, {"member": "polar orthorhombic (Pca2₁), (101)", "note": "A film that we count as having left this phase is 0.25 J/m² lower in r²SCAN+rVV10. Its faces have over 11 μC/cm² of uncancelled charge. Any faces with which it leaves its phase are passed over, so its faces needn't be those that it has at other thicknesses. The bare film that its change counts from is only metastable, 0.24 J/m² over one that has left the phase, in r²SCAN+rVV10."}, {"member": "polar orthorhombic (Pca2₁), (110)", "r²SCAN+rVV10": -0.25}, {"member": "tetragonal (P4₂/nmc), (100)", "r²SCAN+rVV10": 0.53}, {"member": "tetragonal (P4₂/nmc), (112)", "note": "A film that we count as having left this phase is 0.17 J/m² lower in r²SCAN+rVV10. Any faces with which it leaves its phase are passed over, so its faces needn't be those that it has at other thicknesses. The bare film that its change counts from is only metastable, 0.11 J/m² over one that has left the phase, in r²SCAN+rVV10.", "r²SCAN+rVV10": 0.22}]}, {"quantity": "the vacuum's level beside the polarisation's negative face, over that beside its positive one, in eV", "methods_and_checks": ["Single points, in VASP unless another code is named, on r²SCAN+rVV10 structures that the learned potential PET-MAD searched, at 0 K with static nuclei. One-shot HSE06 is HSE06's energy and levels on r²SCAN+rVV10's orbitals, without self-consistency. It hasn't been checked against measurements. A search with twice the effort, from another seed, found a lower form, by over 0.02 J/m², in 3 of 34 films with an ending or moved ions that keep their phase. The largest gain was 0.09 J/m², or 8% of their mean surface energy. The records give the forms so found, but a film with no such start may have missed as much. With hydrogen on the faces, the levels depend on which of several nearly tied arrangements is lowest. In 33 of our first 94 watered films with several forms, those within 0.1 eV of each other differed by over 0.5 eV in the vacuum's step, and by up to 1.9 eV, or 30% of an ionisation energy."], "members": [{"member": "polar orthorhombic (Pca2₁), (011)", "note": "A film that we count as having left this phase is 0.14 J/m² lower in r²SCAN+rVV10. Its faces have over 11 μC/cm² of uncancelled charge. Any faces with which it leaves its phase are passed over, so its faces needn't be those that it has at other thicknesses. The bare film that its change counts from is only metastable, 0.37 J/m² over one that has left the phase, in r²SCAN+rVV10.", "r²SCAN+rVV10": 1.82, "r²SCAN": 1.82, "PBEsol": 1.65, "LDA": 1.68}, {"member": "polar orthorhombic (Pca2₁), (101)", "note": "A film that we count as having left this phase is 0.25 J/m² lower in r²SCAN+rVV10. Its faces have over 11 μC/cm² of uncancelled charge. Any faces with which it leaves its phase are passed over, so its faces needn't be those that it has at other thicknesses. The bare film that its change counts from is only metastable, 0.24 J/m² over one that has left the phase, in r²SCAN+rVV10.", "r²SCAN+rVV10": 1.55, "r²SCAN": 1.56, "PBEsol": 1.4, "LDA": 1.4}], "agreement": {"margin": 0.05, "all methods": {"on_each_member's_sign": {"agree": 2, "disagree": 0}, "on_each_pair's_order": {"agree": 1, "disagree": 0}}, "r²SCAN against r²SCAN+rVV10": {"on_each_member's_sign": {"agree": 2, "disagree": 0}, "on_each_pair's_order": {"agree": 1, "disagree": 0}, "mean_difference": 0.005, "mean_absolute_difference_as_percent_of_the_mean_size": 0.3, "mean_absolute_difference_in_changes_between_members_as_percent_of_their_mean_size": 3.7}, "PBEsol against r²SCAN+rVV10": {"on_each_member's_sign": {"agree": 2, "disagree": 0}, "on_each_pair's_order": {"agree": 1, "disagree": 0}, "mean_difference": -0.16, "mean_absolute_difference_as_percent_of_the_mean_size": 9.5, "mean_absolute_difference_in_changes_between_members_as_percent_of_their_mean_size": 7.4}, "LDA against r²SCAN+rVV10": {"on_each_member's_sign": {"agree": 2, "disagree": 0}, "on_each_pair's_order": {"agree": 1, "disagree": 0}, "mean_difference": -0.145, "mean_absolute_difference_as_percent_of_the_mean_size": 8.6, "mean_absolute_difference_in_changes_between_members_as_percent_of_their_mean_size": 3.7}}}, {"quantity": "the polar shift in the film's middle, as a percentage of the crystal's", "methods_and_checks": ["Single points, in VASP unless another code is named, on r²SCAN+rVV10 structures that the learned potential PET-MAD searched, at 0 K with static nuclei. One-shot HSE06 is HSE06's energy and levels on r²SCAN+rVV10's orbitals, without self-consistency. It hasn't been checked against measurements. A search with twice the effort, from another seed, found a lower form, by over 0.02 J/m², in 3 of 34 films with an ending or moved ions that keep their phase. The largest gain was 0.09 J/m², or 8% of their mean surface energy. The records give the forms so found, but a film with no such start may have missed as much. With hydrogen on the faces, the levels depend on which of several nearly tied arrangements is lowest. In 33 of our first 94 watered films with several forms, those within 0.1 eV of each other differed by over 0.5 eV in the vacuum's step, and by up to 1.9 eV, or 30% of an ionisation energy."], "members": [{"member": "polar orthorhombic (Pca2₁), (011)", "note": "A film that we count as having left this phase is 0.14 J/m² lower in r²SCAN+rVV10. Its faces have over 11 μC/cm² of uncancelled charge. Any faces with which it leaves its phase are passed over, so its faces needn't be those that it has at other thicknesses. The bare film that its change counts from is only metastable, 0.37 J/m² over one that has left the phase, in r²SCAN+rVV10.", "r²SCAN+rVV10": 61.0}, {"member": "polar orthorhombic (Pca2₁), (101)", "note": "A film that we count as having left this phase is 0.25 J/m² lower in r²SCAN+rVV10. Its faces have over 11 μC/cm² of uncancelled charge. Any faces with which it leaves its phase are passed over, so its faces needn't be those that it has at other thicknesses. The bare film that its change counts from is only metastable, 0.24 J/m² over one that has left the phase, in r²SCAN+rVV10.", "r²SCAN+rVV10": 48.0}, {"member": "polar orthorhombic (Pca2₁), (110)", "r²SCAN+rVV10": 94.0}]}]}